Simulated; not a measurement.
{"formula": "BaCa2Te3", "space_group": "P-3m1", "property": "band gap under pressure", "method": {"name": "r²SCAN+rVV10, from cells of slightly less and more volume with the shape and atoms relaxed, at 0 K", "program": "dft", "known_error": "In our tests of r²SCAN on nine mostly stiff crystals without moments, the gap's dE/d ln V was on average 1.0 eV from the measured one and its dE/dP 7 meV per GPa, though a soft crystal's error per GPa can be many times that."}, "notes": ["The slopes leave out spin–orbit coupling, which can change them.", "The remaining notes are on the crystal's structure and ground state.", "The gap in r²SCAN+rVV10 is typically 20 to 30% too narrow, by our tests.", "With spin–orbit coupling a gap in r²SCAN+rVV10 is usually too narrow, so it needn't be nearer the real one than the gap without."], "values": {"gap_slope_with_pressure_meV_per_GPa": -67.8, "gap_slope_with_log_volume_eV": 2.58, "least_direct_gap_slope_with_log_volume_eV": 1.74, "hydrostatic_bulk_modulus_GPa": 38.1}, "structure": {"cell": {"a": 4.638, "c": 11.419}, "sites": [["Ba", "1a", 0, 0, 0], ["Ca", "2d", "1/3", "2/3", 0.3439], ["Te", "1b", 0, 0, 0.5], ["Te", "2d", "1/3", "2/3", 0.8104]], "relaxed_in": "r²SCAN+rVV10", "starting_structure": "a calculated one from the Alexandria database"}, "ground_state": {"method": "r²SCAN+rVV10", "program": "dft", "energy_above_hull_meV_per_atom": 25, "band_gap_eV": 1.73, "band_gap_with_spin_orbit_eV": 1.48, "magnetic_order": "none"}, "notes_on_the_results": {"notes": ["With 2% less and more volume (steps of 0.02 in ln V), and the shape and atoms relaxed, the pressure changes by +0.79 and −0.73 GPa, which is a bulk modulus of 38.1 GPa. Each 1% of volume changes a by 0.35% and c by 0.30%.", "The r²SCAN+rVV10 gap changes by −53 meV when squeezed and by +50 meV when stretched, so dE/d ln V is 2.58 eV and dE/dP is −67.8 meV per GPa.", "The least direct gap changes by −38 meV when squeezed and by +31 meV when stretched, so its dE/d ln V is 1.74 eV and its dE/dP is −45.8 meV per GPa."]}, "run_times": {"this_property": ["r²SCAN+rVV10 relaxation in a fixed cell, 5 runs (6 atoms, 243 k-points): from 6 s (1 step) to 9 s (2 steps) on 16 vCPUs (AMD EPYC), summing to 39 s.", "r²SCAN+rVV10 single point with band energies, 3 runs (6 atoms, 50 k-points): from 8 s (bands at 15 k-points) to 10 s (bands at 34 k-points) on 4 vCPUs (AMD EPYC), summing to 27 s.", "Together these used 12 vCPU-minutes."]}}